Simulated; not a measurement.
{"formula": "SrIrF6", "space_group": "P-1", "property": "band gap and magnetic moments under pressure", "method": {"name": "r²SCAN, from cells of slightly less and more volume with the shape and atoms relaxed, at 0 K", "program": "dft", "known_error": "In our tests of r²SCAN on nine mostly stiff crystals without moments, the gap's dE/d ln V was on average 1.0 eV from the measured one and its dE/dP 7 meV per GPa, though a soft crystal's error per GPa can be many times that, and those tests say nothing of a magnet's slopes."}, "notes": ["The slopes leave out spin–orbit coupling, which can change them.", "The remaining notes are on the crystal's structure and ground state.", "With spin–orbit coupling a gap in r²SCAN is usually too narrow, so it needn't be nearer the real one than the gap without.", "The magnetic orders were compared without spin–orbit coupling, which is strong on Ir, and can change which is lowest.", "r²SCAN can choose the wrong magnetic order, or give one to a crystal that really has none."], "caution": "Some of these results are doubtful; see the notes after them.", "structure": {"cell": {"a": 4.599, "b": 4.791, "c": 4.821, "alpha": 97.49, "beta": 97.37, "gamma": 97.99}, "sites": [["Sr", "1a", 0, 0, 0], ["Ir", "1h", 0.5, 0.5, 0.5], ["F", "2i", 0.1553, 0.5602, 0.2567], ["F", "2i", 0.2589, 0.1587, 0.5621], ["F", "2i", 0.4436, 0.75, 0.8434]], "relaxed_in": "r²SCAN", "starting_structure": "a guess, made by putting other elements into another crystal's structure, and relaxing or resizing it with learned potentials"}, "values": {"gap_slope_with_pressure_meV_per_GPa": -20.0, "gap_slope_with_log_volume_eV": 1.03, "least_direct_gap_slope_with_log_volume_eV": 0.54, "log_moment_slope_with_log_volume": 0.02, "hydrostatic_bulk_modulus_GPa": 51.5}, "ground_state": {"method": "r²SCAN", "program": "dft", "energy_above_hull_meV_per_atom": 0, "band_gap_eV": 0.56, "band_gap_with_spin_orbit_eV": 0.42, "magnetic_order": "ferromagnetic", "kind_of_order_is_decided_in_this_method": false}, "notes_on_the_results": {"notes": ["With 2% less and more volume (steps of 0.02 in ln V), and the shape and atoms relaxed, in the same magnetic order, the pressure changes by +1.10 and −0.96 GPa, which is a bulk modulus of 51.5 GPa. Each 1% of volume changes a by 0.28%, b by 0.39% and c by 0.36%, and the angles too.", "The r²SCAN gap changes by −21 meV when squeezed and by +20 meV when stretched, so dE/d ln V is 1.03 eV and dE/dP is −20.0 meV per GPa.", "The least direct gap changes by −14 meV when squeezed and by +8 meV when stretched, so its dE/d ln V is 0.54 eV and its dE/dP is −10.6 meV per GPa. The two sides differ, so that slope is rough.", "The integral of the spin density's size, which is 0.14 μB per atom, changes by −0.04% when squeezed and by +0.04% when stretched, so d ln m/d ln V is 0.02. The net moment doesn't change.", "A slope of under 1 eV in the volume is within the method's error, so even its sign is unsure.", "The remaining notes are on the crystal's structure and ground state.", "The crystal's relaxation began in space group R-3 with 8 atoms in the primitive cell, and didn't keep that symmetry.", "The magnetic order is undecided, since the lowest states are too close to rank with confidence.", "Without a U, the gap in r²SCAN of a compound with moments on an open d shell can be several times too narrow."]}, "run_times": {"this_property": ["r²SCAN relaxation in a fixed cell, 11 runs (8 atoms, 420 k-points, spin-polarised): from 25 s (4 steps) to 65 s (2 steps) on 16 vCPUs, summing to 7.8 min.", "r²SCAN single point with band energies, 3 runs (8 atoms, 420 k-points, spin-polarised): from 11 s (bands at 148 k-points) to 25 s (bands at 147 k-points) on 16 vCPUs (Intel Xeon), summing to 50 s.", "Together these used 2.3 vCPU-hours."]}}